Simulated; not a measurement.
{"formula": "CaAuScS3", "space_group": "Cmcm", "property": "refractive index and optical absorption", "method": {"name": "r²SCAN by independent particles, moved to HSE06's gap, without excitons, local fields, phonons or spin–orbit coupling", "program": "dft", "known_error": "In our tests on 54 crystals with direct gaps over 1.2 eV, it missed the refractive index measured below the gap by 3% on average, while Abbe numbers were about a quarter too high, and absorption near the edge was often only half the measured."}, "notes": ["If p, d or f levels of Au form a band edge, spin–orbit coupling mixes them, which can brighten a weak or forbidden transition, though not one that parity forbids, and can shrink the spread between polarisations.", "The onsets share the error of HSE06's gap. In our tests on 150 semiconductors to which it gave 1 to 4 eV, HSE06 missed the measured gap by 0.3 eV on average, and was up to about 1 eV too narrow in ionic ones.", "The remaining notes are on the crystal's structure and ground state.", "The gap in r²SCAN is typically 20 to 30% too narrow, by our tests."], "caution": "Some of these results are doubtful; see the notes after them.", "structure": {"cell": {"a": 3.91, "b": 13.639, "c": 10.021}, "sites": [["Ca", "4c", 0, 0.3088, 0.25], ["Au", "4c", 0, 0.6364, 0.25], ["Sc", "4a", 0, 0, 0], ["S", "4c", 0, 0.9511, 0.25], ["S", "8f", 0, 0.3709, 0.521]], "relaxed_in": "r²SCAN", "starting_structure": "a calculated one from the Open Quantum Materials Database"}, "values": {"refractive_index_at_long_wavelengths": 2.49, "electronic_permittivity": 6.22, "refractive_index_at_589_nm": 2.66, "refractive_index_at_589_nm_by_polarisation": {"along a": 2.53, "along b": 2.51, "along c": 2.91}, "birefringence_at_long_wavelengths": 0.327, "birefringence_at_589_nm": 0.399, "abbe_number": null, "onset_of_direct_absorption_at_1_per_μm_eV": 3.15, "onset_above_band_gap_eV": 0.67, "onset_of_direct_absorption_at_10_per_μm_eV": 3.47, "direct_absorption_at_589_nm_per_μm": 0, "efficiency_of_an_ideal_solar_cell_0.5_μm_thick_by_direct_absorption_percent": 3.0}, "ground_state": {"method": "r²SCAN", "program": "dft", "energy_above_hull_meV_per_atom": 127, "magnetic_order": "none"}, "notes_on_the_results": {"notes": ["Every transition is moved up by 0.82 eV, which makes the least direct gap 2.85 eV, as in HSE06. The band gap in HSE06 is 2.48 eV, and without phonons nothing is absorbed between the two.", "The transition across r²SCAN's least direct gap, at Γ, is weak: its Kane energy 2|p|²/m is 0.13 eV, as a mean over polarisations (0.00 along a, 0.00 along b and 0.38 along c). The first transition at that point whose mean Kane energy is 1 eV or more lies 0.75 eV higher.", "Some polarisation reaches 1 per μm at 3.07 eV, and at 3.25 eV all of them do, a spread of 0.17 eV. By axis, it is first reached at 3.25 eV along a, 3.07 eV along b and 3.11 eV along c.", "Up to 10 eV, the mean ε₂, smoothed by 0.1 eV, has peaks of 8.6 at 4.2 eV, 9.7 at 5.5 eV and 8.7 at 7.0 eV.", "The mean index rises by 0.1444 from 656 to 486 nm, for an Abbe number of 11.5, which doesn't count, since with phonons the crystal would absorb some of that light across its indirect gap.", "Sunlight (AM1.5G) offers 6.5 mA/cm² above the band gap of 2.48 eV, of which a film 500 nm thick on a mirror, with no reflection at its front, absorbs 1.5 by direct transitions. With only the radiative loss of a perfect absorber with that gap, a film's efficiency would be 3.0%. With so indirect a gap a real film also absorbs with a phonon's help, as silicon does, and could be far more efficient.", "The remaining notes are on the crystal's structure and ground state.", "The crystal's relaxation moved far from the starting structure."]}, "run_times": {"this_property": ["HSE06 single point with band energies (12 atoms, 48 k-points, bands at 1 k-point): 24 s on 16 vCPUs (Intel Xeon).", "r²SCAN single point with independent-particle optics (12 atoms, 80 k-points, 40-point k-mesh for the optics, 129 bands, k·p interpolation between the k-points): 2.2 min on 4 vCPUs (Intel Xeon).", "r²SCAN single point with independent-particle optics (12 atoms, 80 k-points, 1 k-point for the optics, 41 empty bands): 23 s on 4 vCPUs (Intel Xeon).", "Together these used 17 vCPU-minutes."]}}